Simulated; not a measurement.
{"formula": "Li2FePuO6", "space_group": "R3", "property": "relaxed structure and formation energy", "method": {"name": "r²SCAN+U (U = 2.5 eV on Fe)", "program": "dft", "known_error": "On oxides and halides with a U in our tests, it missed measured formation enthalpies by 0.03 eV per atom and volumes by 1% on average."}, "notes": ["A learned potential took the relaxation's first steps, and DFT finished it. No distortion of lower symmetry was looked for, except any that an order of spins or orbitals brings, so the crystal may be unstable against one.", "The values with spin–orbit coupling rest on a further run, with no atom moved and the spins started along c. All the others leave it out. With Pa to Cm we haven't tested the coupling's effect on the formation energy against measurement, and it can differ much between functionals and between programs.", "The hull is built from a list of measured and predicted phases of these elements, in the same method. Most of those were relaxed by a learned potential and then loosely by DFT, which in a few left the potential's cell as it was.", "The energies of the metals with a U, and of O₂, F₂ and Cl₂, each have a shift that is fitted to measured formation enthalpies.", "The density takes Pu's mass number as 244.", "A label such as Li1 counts that element's sites, in the structure's order.", "The formation energy is relative to bcc Li, Fe's fitted energy, distorted δ-Pu (not its usual form, antiferromagnetic in r²SCAN, unlike the real metal) and O₂'s fitted energy.", "Our list of phases has no other structure of this formula, so none was compared.", "A partly filled 5f shell has several states in r²SCAN, and a calculation can end in one that is up to 0.1 eV per atom above the lowest, with another gap and another ranking of the magnetic orders.", "The moments on plutonium are the spins alone, without the orbital moment, which opposes the spin and is usually as large or larger. The real moments on plutonium, and their order, may be quite different, or they may vanish.", "Plutonium has no stable isotope, so this crystal is radioactive.", "r²SCAN+U can choose the wrong magnetic order, or give one to a crystal that really has none."], "structure": {"cell": {"a": 5.169, "c": 13.836}, "sites": [["Li", "3a", 0, 0, 0], ["Li", "3a", 0, 0, 0.4909], ["Fe", "3a", 0, 0, 0.21], ["Pu", "3a", 0, 0, 0.7071], ["O", "9b", 0.041, 0.3433, 0.286], ["O", "9b", 0.044, 0.6991, 0.7853]], "relaxed_in": "r²SCAN+U (U = 2.5 eV on Fe)", "before_relaxation": {"source": "a calculated one from the Alexandria database", "space_group": "R3", "cell": {"a": 5.24, "c": 13.982}, "sites": [["Li", "3a", 0, 0, 0], ["Li", "3a", 0, 0, 0.4908], ["Fe", "3a", 0, 0, 0.2095], ["Pu", "3a", 0, 0, 0.7068], ["O", "9b", 0.0444, 0.3438, 0.2861], ["O", "9b", 0.0465, 0.7025, 0.785]]}}, "values": {"formation_energy_eV_per_atom": -2.231, "energy_above_hull_meV_per_atom": 41, "band_gap_eV": 1.33, "gap_is_direct": false, "least_direct_gap_eV": 1.4, "density_g_per_cm3": 6.38, "volume_Å3_per_atom": 10.67, "magnetic_order": "ferromagnetic", "kind_of_order_is_decided_in_this_method": true, "net_moment_μB_per_formula_unit": 6.0, "formation_energy_with_spin_orbit_eV_per_atom": -2.295, "band_gap_with_spin_orbit_eV": 1.29, "dimensions_of_bonding": 3, "is_polar": true, "nearest_neighbours_Å": {"Fe–O": 1.98, "Li–O": 2.0, "Pu–O": 2.0}, "neighbours": {"Li1": "6 O (3 at 2.02 and 3 at 2.28 Å) [LiO₆ octahedron, uneven bonds, angles 74 to 110°]", "Li2": "6 O (3 at 2.00 and 3 at 2.39 Å) [LiO₆ octahedron, uneven bonds, angles 71 to 113°]", "Fe": "6 O (3 at 1.98 and 3 at 2.03 Å) [FeO₆ octahedron, angles 85 to 94°]", "Pu": "6 O (3 at 2.00 and 3 at 2.01 Å) [PuO₆ octahedron, angles 87 to 93°]", "O1": "1 Fe at 1.98 Å, 1 Pu at 2.01 Å and 2 Li at 2.02 and 2.39 Å", "O2": "2 Li at 2.00 and 2.28 Å, 1 Pu at 2.00 Å and 1 Fe at 2.03 Å"}, "shortest_distances_of_other_pairs_Å": {"Li–Fe": 2.91, "Li–Pu": 2.99, "Li–Li": 3.7, "Fe–Pu": 3.75}, "lowest_mixture_of_other_formulas": [{"formula": "Li2PuO4", "space_group": "Pnma", "share_of_atoms": 0.56, "formation_energy_eV_per_atom": -2.634, "structure_is_by_analogy": true}, {"formula": "LiFe5O8", "space_group": "P4_332", "share_of_atoms": 0.28, "formation_energy_eV_per_atom": -1.789, "structure_is_from": "the Materials Project"}, {"formula": "LiPuO4", "space_group": "P2_1/c", "share_of_atoms": 0.12, "formation_energy_eV_per_atom": -2.465, "structure_is_from": "Alexandria"}, {"formula": "O2", "share_of_atoms": 0.04}], "energy_above_that_mixture_meV_per_atom": 41}, "notes_on_the_results": {"notes": ["Through its 6 O, Li1 shares a face with 1 Fe, edges with 3 Pu, and corners with 6 Li (Li–O–Li 119 to 121°) and 3 Fe. Through its 6 O, Li2 shares a face with 1 Pu, edges with 3 Fe, and corners with 6 Li (Li–O–Li 119 to 121°) and 3 Pu. Through its 6 O, Fe shares a face with 1 Li, edges with 3 Li, and corners with 3 Li and 6 Pu. Through its 6 O, Pu shares a face with 1 Li, edges with 3 Li, and corners with 3 Li and 6 Fe.", "Occupations of the d shells' natural orbitals, out of 1 for each spin, with U = 2.5 eV on Fe: Fe, majority 0.99 × 3, 0.97 × 2 and minority 0.26 × 2, 0.10, 0.09 × 2.", "The band gap is indirect, from the zone-boundary point k = (0.5, 0, 0.5) to the zone-boundary point k = (0, 0, 1.5). Both edges of the gap belong to the majority spin. The least direct gap within one spin lies at the zone-boundary point k = (0, 0, 1.5). r²SCAN puts the filled 5f levels of plutonium too high and the empty ones too low, so the real gap may be much wider than r²SCAN's, as it was by 1.5 to 2 eV in our tests of three dioxides. Here k is in the reciprocal axes of the conventional cell."]}, "run_times": {"relaxation_and_ground_state": ["The learned potential PET-OMat, first guess at the structure, which DFT may not use (10 atoms): 10 s on 4 vCPUs (Intel Xeon).", "r²SCAN+U single point, 10 runs: from 24 s (10 atoms, 98 k-points, light settings) to 1.7 min (10 atoms, 7×7×7 k-mesh, spin-polarised) on 4 vCPUs (Intel Xeon), summing to 6.5 min.", "r²SCAN+U single point, 17 runs (spin-polarised): from 9 s (10 atoms, 98 k-points) to 7.7 min (40 atoms, 128 k-points) on 16 vCPUs (Intel Xeon), summing to 20 min.", "r²SCAN+U relaxation, 3 runs (spin-polarised): from 48 s (10 atoms, 98 k-points, 8 steps) to 5.0 min (40 atoms, 24 k-points, 6 steps) on 16 vCPUs (Intel Xeon), summing to 8.3 min.", "r²SCAN+U single point with band energies, 3 runs (10 atoms, 8×8×8 k-mesh, spin-polarised): from 34 s (bands at 90 k-points) to 37 s (bands at 22 k-points) on 16 vCPUs (Intel Xeon), summing to 1.8 min.", "r²SCAN+U single point with band energies (10 atoms, 4×4×4 k-mesh, bands at 17 k-points, spin-polarised): 40 s on 4 vCPUs (Intel Xeon).", "r²SCAN+U+SOC single point with band energies (10 atoms, 4×4×4 k-mesh, bands at 17 k-points): 2.1 min on 4 vCPUs (Intel Xeon).", "Together these used 8.7 vCPU-hours."]}}